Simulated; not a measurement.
{"formula": "RbSnBr2F", "space_group": "P2_1/m", "property": "spin–orbit splittings at the band edges", "method": {"name": "r²SCAN with spin–orbit coupling", "program": "dft", "known_error": "In our tests on 11 semiconductors with no atom heavier than tellurium, r²SCAN's split-off energies were typically 5% under the measured ones (in Carrier and Wei, arXiv:cond-mat/0403409), while its gaps are usually too narrow, and its spin splittings have had only one test against measurement (Sakano et al., arXiv:1205.3005)."}, "notes": ["The bands, and so the gap, were made self-consistent with spin–orbit coupling, with no atom moved.", "The crystal has an inversion, which with time reversal keeps every level twofold, so no band's spins are split.", "Coordinates of k are in the reciprocal axes of the conventional cell.", "The remaining notes are on the crystal's structure and ground state.", "The gap of a halide in r²SCAN+rVV10 is typically 25 to 35% too narrow, by our tests."], "structure": {"cell": {"a": 8.213, "b": 4.338, "c": 8.295, "beta": 107.65}, "sites": [["Rb", "2e", 0.1572, 0.25, 0.3663], ["Sn", "2e", 0.6386, 0.25, 0.1679], ["Br", "2e", 0.1424, 0.25, 0.8967], ["Br", "2e", 0.532, 0.25, 0.696], ["F", "2e", 0.8159, 0.25, 0.4033]], "relaxed_in": "r²SCAN+rVV10", "starting_structure": "a guess, made by putting other elements into another crystal's structure, and relaxing or resizing it with learned potentials"}, "values": {"r²SCAN_gap_without_the_coupling_eV": 3.16, "r²SCAN_gap_with_the_coupling_eV": 3.1, "valence_top_at": "zone-boundary point k = (0.5, 0, −0.5)", "conduction_bottom_at": "zone-boundary point k = (0.5, 0, −0.5)", "valence_spin_splitting_meV": 0, "valence_spin_splitting_coefficient_α_eV_Å": 0, "conduction_spin_splitting_meV": 0, "conduction_spin_splitting_coefficient_α_eV_Å": 0}, "ground_state": {"method": "r²SCAN+rVV10", "program": "dft", "energy_above_hull_meV_per_atom": 0, "magnetic_order": "none"}, "notes_on_the_results": {"notes": ["Without the coupling, neither edge is a threefold level that lies clear of the other bands, so no split-off energy is given."]}, "run_times": {"this_property": ["r²SCAN single point, 2 runs (10 atoms): 12 s (36 k-points) and 22 s (140 k-points) on 4 vCPUs (Intel Xeon).", "r²SCAN single point with band energies (10 atoms, 36 k-points, bands at 96 k-points): 8 s on 16 vCPUs (AMD EPYC).", "r²SCAN single point with band energies (10 atoms, 36 k-points, bands at 28 k-points): 17 s on 4 vCPUs (Intel Xeon).", "r²SCAN+SOC single point with band energies (10 atoms, 36 k-points, with a search for the band edges over many further k-points): 9 s on 16 vCPUs (AMD EPYC).", "Together these used 7.9 vCPU-minutes."]}}